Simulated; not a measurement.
{"formula": "FeUSe3", "space_group": "Cmcm", "property": "electric field gradients and quadrupole couplings", "method": {"name": "r²SCAN", "program": "dft", "known_error": "In our tests on 74 crystals, none a known magnet or with a U, 83 quadrupole couplings lay typically 10% from the measured ones, but small ones can be far off, and in four salts with nearly degenerate d orbitals Fe's Mössbauer splittings were mostly 1.6 to 3 times too large."}, "notes": ["The gradients are for atoms at rest. Vzz is the tensor's principal value of largest size. A site's number counts its element's sites in the structure's order.", "Spin–orbit coupling is left out, which can move the gradients at and beside U. In our tests it moved some heavy elements' by next to nothing, and Bi's in Bi₂Se₃ by over half.", "The remaining notes are on the crystal's structure and ground state.", "A partly filled 5f shell has several states in r²SCAN, and a calculation can end in one that is up to 0.1 eV per atom above the lowest, with another gap and another ranking of the magnetic orders.", "The ground state's moments on uranium are the spins alone, without the orbital moments that spin–orbit coupling brings. The real moments on uranium, and their order, may be quite different, or they may vanish.", "r²SCAN puts the filled 5f levels of uranium too high and the empty ones too low, so the real gap may be much wider than r²SCAN's.", "r²SCAN can choose the wrong magnetic order, or give one to a crystal that really has none."], "caution": "The crystal's structure or ground state is in some doubt; see the notes after the results.", "values": {"sites": {"Fe": {"Vzz_1e21_V_per_m2": 11.3, "asymmetry": 0.36, "Vzz_axis": "at 20° to its shortest bond (to Se)"}, "U": {"Vzz_1e21_V_per_m2": null}, "Se1": {"Vzz_1e21_V_per_m2": -6.67, "asymmetry": 0.34}, "Se2": {"Vzz_1e21_V_per_m2": -4.97, "asymmetry": 0.35}}}, "structure": {"cell": {"a": 3.962, "b": 12.073, "c": 9.196}, "sites": [["Fe", "4a", 0, 0, 0], ["U", "4c", 0, 0.2408, 0.25], ["Se", "4c", 0, 0.9165, 0.25], ["Se", "8f", 0, 0.3603, 0.5556]], "relaxed_in": "r²SCAN", "starting_structure": "a calculated one from the Materials Project"}, "ground_state": {"method": "r²SCAN", "program": "dft", "energy_above_hull_meV_per_atom": 34, "magnetic_order": "antiferromagnetic"}, "notes_on_the_results": {"notes": ["In 10²¹ V/m², Vzz comes out as +18.8 (asymmetry 0.53) at U. That isn't given as a value, since the f shell may be partly filled, and this calculation can't be relied on for which of its orbitals are filled.", "By Löwdin's projections, Fe's d orbitals hold 6.43 electrons, and dxy + dx²−y² − (dxz + dyz)/2 − dz² is +0.62, with z along the axis of Vzz. These counts move charge from anions to cations, so they compare only between sites with like neighbours, and to about 0.03 electron. A positive imbalance makes Vzz more positive, but uneven p orbitals, which aren't counted, often outweigh it.", "The gradients are those of the magnetic state, whose order, uneven filling of the orbitals or slight distortion can give a site a gradient or an asymmetry that the structure's symmetry forbids. Where it makes a site's atoms differ, the largest is given. Vzz runs from −4.97 to −4.36 at Se2.", "The remaining notes are on the crystal's structure and ground state.", "The ground state's band edges weren't searched for again with spin–orbit coupling, so its gap with that may be too wide."]}, "run_times": {"this_property": ["r²SCAN single point with electric field gradients (20 atoms, 96 k-points, spin-polarised): 2.5 min on 16 vCPUs (AMD EPYC).", "r²SCAN single point (20 atoms, 96 k-points, spin-polarised): 1.9 min on 16 vCPUs (AMD EPYC).", "Together these used 69 vCPU-minutes."]}}